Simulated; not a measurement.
{"material": "Cmcm ScSi(001) on P-6m2 WN(0001)", "family": "joints between two conductors", "design": {"substrate": "WN", "film": "ScSi", "fit": 1}, "method": "One abrupt interface between two stoichiometric slabs in vacuum, at 0 K, with the film strained to the substrate. Indices are on the axes of each space group's standard setting. Each crystal was relaxed beforehand in r²SCAN+rVV10 in VASP. The learned potential PET-MAD ranked its faces and endings, and with D3 chose the arrangement, and but for magnetic metals and some other magnets set the film's thinning and inner displacements and each slab's far face, which DFT holds as they are. r²SCAN+rVV10 in our DFT code (PAW, 480 eV, dipole correction) relaxed up to 6 Å on each side of the interface, and the same atoms of each slab alone, for up to three pairs of endings. The values are those of the pair with the highest work of separation less the cost of its two cuts, which is the potential's less what the bare slabs gain in DFT.", "check_against_measurements": {"summary": "The works were compared with published values for 30 pairs. The 6 pairs of solid elements, whose values rest on estimated surface energies, were 0.27 J/m² off (root mean square), but the 24 of a metal on a carbide, nitride or boride, mostly measured as liquid drops and then raised by 28% (the median by which the solid metals' calculated surface energies exceed their liquids' measured surface tensions), were 1.3 J/m² too high on average, and their differences hardly beat predicting none (1.15 against 1.26 J/m²). The work functions of 41 faces, nearly all of elements, were 0.31 eV off, and 0.11 eV too low on average. Works between other compounds, and the distance, are unchecked. About a fifth of the library was added after this comparison: most of its magnets, ordered alloys and semimetals, every crystal of over 24 atoms, and those with Pr, Nd or a noble gas.", "properties": {"work of separation": {"bar": "missed, with an error in a change of 1.18 J/m², against a bar of 0.45 and 1.44 for predicting no change", "least_change_taken_as_resolved": "1.45 J/m²"}, "contact potential": {"bar": "missed, with an error in a change of 0.41 eV, against a bar of 0.30 and 0.82 for predicting no change", "least_change_taken_as_resolved": "0.45 eV"}}}, "warnings": ["Nothing tests how far the two crystals would react in time, or whether this interface could be grown. Other faces, endings or oxygen contents can give very different values."], "caution": "Some of these results are doubtful; see the notes after them.", "substrate": {"formula": "WN", "space_group": "P-6m2", "lattice_lengths_A": [2.845, 2.845, 2.888], "face": "(0001)", "cells_in_the_ending": 1, "outer_planes_before_relaxing": "W, N at 1.4 Å, W at 2.9 Å", "on_the_relaxed_bare_face": "each element's outermost atom lies at a depth of 0.0 Å for W and 1.4 Å for N", "bare_work_function_eV": 5.32}, "film": {"formula": "ScSi", "space_group": "Cmcm", "lattice_lengths_A": [3.986, 9.885, 3.663], "face": "(001)", "cells_in_the_ending": 1, "outer_planes_before_relaxing": "ScSi, ScSi at 1.8 Å", "on_the_relaxed_bare_face": "each element's outermost atom lies at a depth of 0.0 Å for Si and 0.1 Å for Sc", "note": "The lattice lengths are the unstrained crystal's, and the bare levels the strained film's.", "bare_work_function_eV": 3.55}, "fit": "3 cells of ScSi(001) on 8 of WN(0001), with [310] along [5-4-10], in 56.1 Å² and 106 atoms; the film is strained by −0.3% and −4.8% in the plane and +2.6% along its normal", "values": {"work_of_separation_J_per_m2": 4.42, "shortest_distance_across_A": 2.52, "contact_potential_eV": -1.77}, "standard_errors": {}, "definitions": {"work_of_separation_J_per_m2": "The energy to part the interface into two relaxed slabs, with the film still strained.", "shortest_distance_across_A": "The shortest distance between an atom of the substrate and one of the film.", "contact_potential_eV": "The film's work function less the substrate's, on the bare faces that join."}, "search": ["the learned potential PET-MAD, with D3's dispersion, relaxed 32 placings of 2 pairs of endings, and has a work of separation of 4.41 J/m² for this one", "WN ends, before relaxing and in one cell of its face, in W, N at 1.4 Å, W at 2.9 Å", "ScSi ends, before relaxing and in one cell of its face, in ScSi, ScSi at 1.8 Å"], "other_endings": ["in the same DFT with WN ending in N, W at 1.4 Å, N at 2.9 Å, which ranks 0.93 J/m² behind: contact potential −3.55 eV and work of separation 3.51 J/m², with a bare work function of 7.10 eV for WN and Si–N nearest across (its joined cell's furthest atom, of Sc, moved 0.32 Å)"], "bonding": "shortest distance across 2.52 Å (Si–W, the film's atom first); contacts within 1.17 times their covalent radii and 0.7 Å of both atoms' shortest: Si–W 16.1 per nm² at 2.52–2.65 Å, Sc–W 17.8 per nm² at 2.81–3.16 Å", "structure": {"cell_A": [[-1.422, 7.391, 0.0], [-7.112, -2.464, 0.0], [0.0, 0.0, 38.4]], "symbols": "N W N W N W N W N W N W N W N W N W N W N W N W N W N W N W N W N W N W N W N W N W N W N W N W N W N W N W N W N W N W N W N W Sc Si Sc Si Sc Si Sc Si Sc Si Sc Si Sc Si Sc Si Sc Si Sc Si Sc Si Sc Si Sc Si Sc Si Sc Si Sc Si Sc Si Sc Si Sc Si Sc Si Sc Si", "substrate_atoms": 64, "positions_from_the_learned_potential_A": [[-5.68, 1.65, 7.54], [-5.68, 0.0, 8.67], [-5.69, 1.64, 10.21], [-5.69, 0.0, 11.58], [-5.69, 1.64, 13.0], [-5.7, 0.0, 14.43], [-5.72, 1.62, 15.77], [-5.68, 0.05, 17.31], [-7.11, 4.11, 7.54], [-7.11, 2.47, 8.67], [-7.11, 4.11, 10.21], [-7.11, 2.47, 11.58], [-7.11, 4.1, 13.01], [-7.12, 2.45, 14.45], [-7.11, 4.1, 15.85], [-7.13, 2.45, 17.31], [-2.84, 1.65, 7.54], [-2.84, 0.0, 8.67], [-2.84, 1.64, 10.21], [-2.84, 0.0, 11.58], [-2.85, 1.64, 13.0], [-2.84, -0.0, 14.43], [-2.82, 1.62, 15.77], [-2.84, 0.06, 17.29], [-4.26, 4.11, 7.54], [-4.26, 2.47, 8.67], [-4.26, 4.11, 10.21], [-4.27, 2.47, 11.58], [-4.27, 4.11, 12.99], [-4.28, 2.46, 14.52], [-4.27, 4.13, 15.77], [-4.49, 2.58, 18.35], [-4.26, -0.82, 7.54], [-5.68, 4.93, 8.67], [-4.26, -0.82, 10.21], [-5.69, 4.93, 11.58], [-4.27, -0.83, 13.0], [-5.69, 4.94, 14.44], [-4.28, -0.79, 15.83], [-5.7, 4.94, 17.31], [-7.11, -0.82, 7.54], [-7.11, -2.46, 8.67], [-7.11, -0.82, 10.21], [-7.11, -2.46, 11.58], [-7.11, -0.82, 12.99], [-8.52, 4.91, 14.43], [-7.11, -0.83, 15.78], [-0.02, 0.01, 17.25], [-1.42, 4.11, 7.54], [-1.42, 2.47, 8.67], [-1.42, 4.11, 10.21], [-1.42, 2.47, 11.58], [-1.42, 4.11, 13.0], [-1.43, 2.45, 14.42], [-1.47, 4.08, 15.83], [-1.48, 2.41, 17.29], [-2.84, 6.57, 7.54], [-2.84, 4.93, 8.67], [-2.84, 6.57, 10.21], [-2.84, 4.93, 11.58], [-2.84, 6.57, 12.99], [-2.85, 4.92, 14.43], [-2.84, 6.56, 15.78], [-2.89, 4.88, 17.31], [-3.89, 0.05, 30.77], [-6.43, 1.51, 30.86], [-6.7, -0.52, 28.95], [-5.73, 5.49, 28.94], [-3.91, 0.06, 27.06], [-6.29, 1.43, 27.06], [-6.68, -0.54, 25.21], [-5.72, 5.49, 25.21], [-3.92, 0.06, 23.35], [-6.27, 1.42, 23.35], [-6.73, -0.54, 21.5], [-5.76, 5.46, 21.56], [-4.07, 0.02, 19.79], [-6.38, 1.38, 19.5], [-2.0, 3.34, 30.77], [-4.53, 4.8, 30.86], [-4.8, 2.76, 28.95], [-2.41, 1.39, 28.94], [-2.01, 3.35, 27.06], [-4.39, 4.71, 27.06], [-4.79, 2.74, 25.21], [-2.4, 1.39, 25.21], [-2.02, 3.35, 23.35], [-4.38, 4.71, 23.35], [-4.79, 2.76, 21.42], [-2.42, 1.39, 21.5], [-2.05, 3.51, 19.78], [-4.39, 4.82, 19.49], [-7.21, 4.16, 30.77], [-1.21, 0.69, 30.86], [-2.9, 6.05, 28.95], [-7.62, 2.21, 28.94], [-7.23, 4.17, 27.06], [-1.07, 0.61, 27.06], [-2.89, 6.03, 25.21], [-7.62, 2.21, 25.21], [-7.24, 4.17, 23.39], [-1.07, 0.61, 23.35], [-2.91, 6.09, 21.5], [-7.62, 2.24, 21.56], [-7.2, 4.15, 19.65], [-1.34, 0.76, 19.32]], "relaxed_positions_A": [[-5.68, 1.65, 7.54], [-5.68, 0.0, 8.67], [-5.69, 1.64, 10.21], [-5.69, 0.0, 11.58], [-5.71, 1.66, 13.02], [-5.71, 0.02, 14.44], [-5.72, 1.63, 15.78], [-5.69, 0.06, 17.33], [-7.11, 4.11, 7.54], [-7.11, 2.47, 8.67], [-7.11, 4.11, 10.21], [-7.11, 2.47, 11.58], [-7.13, 4.12, 13.03], [-7.13, 2.46, 14.46], [-7.11, 4.11, 15.87], [-7.14, 2.46, 17.32], [-2.84, 1.65, 7.54], [-2.84, 0.0, 8.67], [-2.84, 1.64, 10.21], [-2.84, 0.0, 11.58], [-2.86, 1.65, 13.01], [-2.84, 0.0, 14.44], [-2.84, 1.64, 15.76], [-2.84, 0.09, 17.27], [-4.26, 4.11, 7.54], [-4.26, 2.47, 8.67], [-4.26, 4.11, 10.21], [-4.27, 2.47, 11.58], [-4.29, 4.12, 13.02], [-4.29, 2.48, 14.5], [-4.28, 4.14, 15.78], [-4.46, 2.57, 18.3], [-4.26, -0.82, 7.54], [-5.68, 4.93, 8.67], [-4.26, -0.82, 10.21], [-5.69, 4.93, 11.58], [-4.28, -0.81, 13.02], [-5.69, 4.95, 14.46], [-4.29, -0.77, 15.86], [-5.7, 4.96, 17.32], [-7.11, -0.82, 7.54], [-7.11, -2.46, 8.67], [-7.11, -0.82, 10.21], [-7.11, -2.46, 11.58], [-7.13, -0.81, 13.02], [-8.54, 4.93, 14.44], [-7.12, -0.81, 15.8], [-0.04, 0.02, 17.26], [-1.42, 4.11, 7.54], [-1.42, 2.47, 8.67], [-1.42, 4.11, 10.21], [-1.42, 2.47, 11.58], [-1.44, 4.12, 13.03], [-1.42, 2.46, 14.44], [-1.47, 4.11, 15.86], [-1.5, 2.42, 17.27], [-2.84, 6.57, 7.54], [-2.84, 4.93, 8.67], [-2.84, 6.57, 10.21], [-2.84, 4.93, 11.58], [-2.86, 6.58, 13.02], [-2.87, 4.94, 14.44], [-2.86, 6.57, 15.8], [-2.9, 4.9, 17.33], [-3.9, 0.06, 30.82], [-6.44, 1.52, 30.9], [-6.71, -0.51, 29.0], [-5.74, 5.5, 28.98], [-3.92, 0.08, 27.1], [-6.3, 1.44, 27.11], [-6.69, -0.53, 25.26], [-5.73, 5.51, 25.26], [-3.89, 0.05, 23.36], [-6.27, 1.42, 23.38], [-6.73, -0.53, 21.49], [-5.75, 5.46, 21.57], [-4.08, 0.01, 19.79], [-6.35, 1.42, 19.51], [-2.01, 3.35, 30.82], [-4.54, 4.81, 30.9], [-4.81, 2.77, 29.0], [-2.42, 1.4, 28.98], [-2.02, 3.36, 27.1], [-4.4, 4.72, 27.11], [-4.8, 2.76, 25.26], [-2.41, 1.4, 25.26], [-1.99, 3.34, 23.36], [-4.37, 4.71, 23.38], [-4.78, 2.76, 21.44], [-2.4, 1.38, 21.5], [-2.06, 3.53, 19.79], [-4.41, 4.78, 19.51], [-7.22, 4.17, 30.82], [-1.22, 0.7, 30.9], [-2.91, 6.06, 29.0], [-7.63, 2.22, 28.98], [-7.24, 4.18, 27.1], [-1.08, 0.62, 27.11], [-2.9, 6.04, 25.26], [-7.63, 2.22, 25.26], [-7.2, 4.16, 23.43], [-1.06, 0.61, 23.37], [-2.9, 6.09, 21.49], [-7.6, 2.25, 21.57], [-7.19, 4.15, 19.67], [-1.34, 0.77, 19.3]], "largest_force_eV_per_A": 0.064}, "notes_on_the_results": {"warnings": ["The crystals have begun to react or mix, and the values include that. These atoms have lost at least half of their shortest bonds to their own crystal, and are bonded to the other: 1 W of WN (from N to Si)."]}, "run_times": ["structure search with the learned potential PET-MAD and D3 (106 atoms): 205 s on 16 vCPUs (AMD EPYC).", "r²SCAN+rVV10 relaxation of a slab in our DFT code, 5 runs (42 to 106 atoms): 31 to 137 s each on 16 vCPUs (AMD EPYC, Intel Xeon).", "r²SCAN+rVV10 single point of a slab in our DFT code, 5 runs (42 to 106 atoms): 18 to 151 s each on 16 vCPUs (AMD EPYC, Intel Xeon)."]}